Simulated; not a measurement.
{"formula": "ZnInGaO4", "space_group": "R3m", "property": "point defect", "of": {"defect": "Pb on Zn's site"}, "method": {"name": "DD-RSH-CAM supercell at one k-point, with the atoms relaxed from where r²SCAN left them after a search in PBEsol, and corrected for its size, with r²SCAN's changes of energy in a larger supercell of 175 atoms", "program": "VASP 6.6.1, with our DFT code for the band gap and the permittivities, and pydefect 0.10.1 for the correction", "known_error": "This sort of defect wasn't checked systematically, but donors' levels deeper than 0.1 eV were 0.4 eV from measured ones on average, and anion vacancies' 0.2 eV; those tests had no larger supercell and no relaxation in the hybrid. This method failed a later check on impurities of many sorts, though it would have passed without the cases in Ge. It missed 6 of 24 measured levels, and we allowed at most a fifth. With each missed one put at a band edge, it was off by 19% of the gap on average, and a guess of mid-gap by 28%. That leaves out 82 more, which it hadn't settled or hadn't been run for. Of the 17 in hosts other than Ge it missed 3, and was off by 14%, against that guess's 25%."}, "notes": ["Charges from +2 to 0 were calculated, in a supercell of 63 atoms whose images lie 9.9 Å apart. There, at one mean-value k-point, away from Γ, VASP relaxed twelve defect structures with PBEsol, and then, with r²SCAN, the best at each charge that the defect held. A relaxation stops, often at its first step in the second functional, once it is predicted to gain under 4 meV more in the first or 8 meV in the second, and that gain is counted. One that runs out of steps may have up to 50 meV left. The size correction (after Kumagai and Oba) uses a static permittivity of 9.4 to 13.0 by axis.", "Only the nearest neighbours are listed, so longer bonds may be left out.", "The remaining notes are on the crystal's structure and ground state.", "The gap of an oxide of Zn, Cd, In or tetravalent Sn in r²SCAN is often half the real one."], "caution": "Some of these results are doubtful; see the notes after them.", "structure": {"cell": {"a": 3.311, "c": 25.764}, "sites": [["Zn", "3a", 0, 0, 0], ["In", "3a", 0, 0, 0.2157], ["Ga", "3a", 0, 0, 0.4316], ["O", "3a", 0, 0, 0.0977], ["O", "3a", 0, 0, 0.3553], ["O", "3a", 0, 0, 0.5074], ["O", "3a", 0, 0, 0.9235]], "relaxed_in": "r²SCAN", "starting_structure": "a calculated one from the Materials Project"}, "values": {"host_band_gap_eV": 4.47, "stable_charges": [2, 1, 0], "further_charges_may_be_stable": true, "transition_levels": [{"charges": "+2/+1", "above_valence_band_eV": 3.08, "below_conduction_band_eV": 1.39}, {"charges": "+1/0", "above_valence_band_eV": 3.31, "below_conduction_band_eV": 1.16}], "capture_of_a_carrier": {"charge_before": 1, "captures": "hole", "zero_phonon_line_eV": 3.08, "relaxation_energy_eV": 1.12, "mean_phonon_energy_meV": 66, "huang_rhys_factor": 17.0, "classical_barrier_to_nonradiative_capture_eV": 0.85, "emission_peak_if_radiative_eV": 1.95, "emission_width_at_300_K_eV": 0.69}}, "ground_state": {"method": "r²SCAN", "program": "our DFT code", "energy_above_hull_meV_per_atom": 22, "magnetic_order": "none"}, "notes_on_the_results": {"notes": ["VASP then relaxed the perfect cell and three of the defect's structures in DD-RSH-CAM, on the same lattice. The perfect cell's atoms moved by up to 0.02 Å, which gained 0.05 eV, and the defect's structures were given the same moves beforehand. The valence-band top is the perfect cell's highest level, moved by r²SCAN's step from its k-point to the true top. The gap of 4.47 eV is DD-RSH-CAM's by our DFT code on r²SCAN's structure, plus the 0.05 eV by which relaxing widened it at the cell's k-point. DD-RSH-CAM's share of exact exchange falls from 100% at short range to 24% at long range, which is the inverse of the crystal's electronic permittivity, and is half way between at 0.3 Å.", "With r²SCAN, VASP also relaxed the states that are stable or nearly so in a larger supercell, of 175 atoms whose images lie 12.8 Å apart, and corrected them likewise. That changed their energies by −0.07 eV at +2, −0.07 eV at +1 and −0.11 eV at 0. DD-RSH-CAM wasn't run in that cell, and its energies at those charges are given the same changes.", "As the Fermi level rises through the gap, the defect's charge goes from +2 to +1, then 0. (+2/+1) lies 3.08 eV above the valence-band top and 1.39 eV below the conduction-band bottom. (+1/0) lies 3.31 eV above the valence-band top and 1.16 eV below the conduction-band bottom. No negative state was found to be stable in the gap.", "Counting from the valence-band top, the study from r²SCAN's energies, in HSE06's gap of 3.0 eV, has (+2/+1) at 1.90 eV; (+1/0) at 2.20 eV. That puts (+2/+1) 1.11 eV and (+1/0) 0.81 eV below HSE06's conduction-band bottom.", "At a charge of +2, it has 5 O at 2.04 to 2.36 Å, where Zn had 5 O at 1.99 to 2.52 Å. At a charge of +1, with one unpaired electron and 88% of the atoms' spin on one Pb and four O, it has 5 O at 2.15 to 2.47 Å, where Zn had 5 O at 1.99 to 2.52 Å. At a charge of 0, it has 5 O at 2.26 to 2.55 Å, where Zn had 5 O at 1.99 to 2.52 Å.", "The defect's own relaxation in DD-RSH-CAM gained 0.05 eV at +2, 0.04 eV at +1 and 0.04 eV at 0.", "At a charge of +1 the defect can capture a hole from the valence-band top, which frees 3.08 eV. The atoms then move, by 1.8 amu^½ Å in mass-weighted distance, and give 1.12 eV to phonons, so the emission peaks at 1.95 eV. Of that relaxation, 0.36 eV is the correction for the cell's size, mostly for the ions' polarisation beyond it. The motion and its forces are only those within the cell. By the forces that set off that motion, the phonons' mean energy is 66 meV, and so the Huang–Rhys factor is 17. That makes the band 0.64 eV wide at half its height in the cold, and 0.69 eV at 300 K. The two states' parabolas cross 0.85 eV up, which is the classical barrier to capture without light. Any error in DD-RSH-CAM's gap passes into these energies. Stiff modes rule the phonons' mean energy, so the Huang–Rhys factor is a lower bound. This hybrid's light wasn't checked against measurement.", "Spin–orbit coupling is left out, and could move a level in the 6p shell of Pb by half an eV or more, though hardly one in its 6s shell. No run was made at a negative charge, since the search stops where PBEsol shows no level of the defect's own for more electrons, so such a state isn't ruled out.", "The charge +1 is stable by only 0.11 eV, which is within this method's error, so it may not be stable at all. In our tests on nine oxides of Zn, Cd or main-group metals, DD-RSH-CAM's gap was always wider than the measured one, by 0.7 eV on average. So this gap may be too wide, and levels may lie nearer one edge or both than is given.", "The functionals r²SCAN, HSE06 and DD-RSH-CAM agree that this defect can turn positive (a donor level), and that it is stable at a charge of +2, +1 and 0. A level counts here however deep it is, and needn't dope the crystal. Further charges may be stable in each. Of the levels that can be compared, (+2/+1) differs most: r²SCAN, HSE06 and DD-RSH-CAM put it 63%, 66% and 69% of the way up their gaps, and differ by 6% of the gap. These results aren't independent: each hybrid starts from r²SCAN's structures and spins and tries no other charge, and r²SCAN takes HSE06's band edges.", "Across a series of dopants on Zn's site in this crystal, r²SCAN, HSE06 and DD-RSH-CAM mostly agree on the trend of the levels that all three give as values. Among 15 dopants, 74 pairs of those levels have the same charges and lie at least 5% of the gap apart in some functional, and all three put 62 of these pairs in the same order. That leaves out any level that one of them doesn't settle, on which they may agree less. On whether a dopant can turn positive, negative, both or neither anywhere in the gap, they agree for 13 of the 15 whose stable charges all three give."]}, "run_times": {"this_property": ["Our DFT code, r²SCAN DFPT permittivity and Born charges with their ground state (7 atoms, 256 k-points, further k-points of its own for the field's response): 12 s on 16 vCPUs (AMD EPYC).", "Our DFT code, RPA@r²SCAN dielectric matrix at one q-point with its ground state (7 atoms, 16 k-points, 732 empty bands, 150 eV screening cutoff): 9 s on 4 vCPUs (AMD EPYC).", "Our DFT code, DD-RSH-CAM single point (7 atoms, 121 k-points): 15 s on 16 vCPUs (AMD EPYC).", "Our DFT code, DD-RSH-CAM's screened stand-in single point with band energies (7 atoms, 121 k-points, bands at 3 k-points): 36 s on 16 vCPUs (AMD EPYC).", "Our DFT code, r²SCAN single point (7 atoms, 121 k-points): 4 s on 4 vCPUs (AMD EPYC).", "Our DFT code, HSE06 single point with band energies (7 atoms, 121 k-points, bands at 3 k-points): 31 s on 16 vCPUs (AMD EPYC).", "Our DFT code, r²SCAN single point with band energies (7 atoms, 432 k-points, bands at 4 k-points): 5 s on 4 vCPUs (AMD EPYC).", "Our DFT code, r²SCAN DFPT Γ-point phonons, permittivity and Born charges with their ground state (7 atoms, 256 k-points, further k-points of its own for the field's response): 15 s on 16 vCPUs (AMD EPYC).", "pydefect, finite-size charge corrections, 14 runs: 1 to 4 s each on 4 vCPUs, summing to 29 s.", "Its runs, timed or not, include those on the perfect crystal, and the semilocal search for the defect's structures."]}}